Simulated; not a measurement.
{"formula": "MnIn2HfO6", "space_group": "R3", "property": "altermagnetism and spin splitting", "method": {"name": "r²SCAN+U (U = 1.7 eV on Mn)", "program": "dft", "known_error": "Its classing of a given order agreed with a second analysis for all 137 antiferromagnets in our tests, so it is as sure as the calculated order and structure."}, "notes": ["The values leave out spin–orbit coupling.", "The remaining notes are on the crystal's structure and ground state.", "In our tests on oxides of divalent Mn or Ni, the gap in r²SCAN with a U was mostly too narrow, by up to 1.8 eV.", "r²SCAN+U can choose the wrong magnetic order, or give one to a crystal that really has none."], "structure": {"cell": {"a": 5.455, "c": 14.554}, "sites": [["Mn", "3a", 0, 0, 0], ["In", "3a", 0, 0, 0.2176], ["In", "3a", 0, 0, 0.718], ["Hf", "3a", 0, 0, 0.5068], ["O", "9b", 0.0003, 0.71, 0.6082], ["O", "9b", 0.0183, 0.3653, 0.7789]], "relaxed_in": "r²SCAN+U (U = 1.7 eV on Mn)", "starting_structure": "a calculated one from the Alexandria database"}, "values": {"is_altermagnet": false, "largest_spin_moment_within_a_sphere_μB": 4.21}, "ground_state": {"method": "r²SCAN+U", "program": "dft", "energy_above_hull_meV_per_atom": 57, "magnetic_order": "antiferromagnetic"}, "notes_on_the_results": {"notes": ["In the calculated order, spins are parallel out to 5.45 Å, and opposed in all of the Mn–Mn pairs at 5.78 Å and in all at 7.95 Å. The real crystal's pattern can be another.", "It isn't an altermagnet, since a translation takes one spin's atoms to the other's, which makes the two spins' bands the same at every k-point. None of the orders that were searched is one."]}}